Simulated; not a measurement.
{"material": "amorphous SiO₂/largely crystalline HfO₂ with an oxide layer of 75% Mo and 25% Ge", "family": "dipole layers between amorphous silica and largely crystalline hafnia", "design": {"dopant": "Ge", "codopant": "Mo", "share": 75}, "added_cations_1e14_per_cm2": {"Ge": 1.81, "Mo": 5.44}, "method": "Learned potentials made this structure. NEP89 quenched the two films, and PET-MAD relaxed them, and then, with every mass set to 25 u, melted the middle of the stack at 5000 K, held it at 3200 K for 4.5 ps, cooled it to 1400 K in 9 ps and then to 100 K, and relaxed it. r²SCAN at 500 eV (PAW, Γ point, dipole correction) then relaxed it for up to 12 steps, towards 0.12 eV/Å. Atoms tagged 0 stayed where the potentials put them, and those tagged 2 moved as one body. The undoped stacks' and crystalline oxides' values were calculated beforehand in the DFT code, with the same PAW files. A threshold shift is the vacuum step of a blank, which is the same stack with a layer of HfO₂, less this stack's.", "check_against_measurements": "This method missed its check: for six elements, differences between mean shifts were 0.32 V off, where 0.25 was allowed and predicting no change gives 0.44. That supports a large change's direction, and not its size. The other quantities are unchecked. No measured shift was compared for Ge. No measured shift was compared for Mo.", "limits": "There is no silicon channel, gate metal or fixed charge, and the layer was put at the interface by hand. The potentials have no explicit long-range electrostatics. PET-MAD's energies favour large dipoles more than r²SCAN's do, so it probably exaggerates differences between layers. The slab's free faces can set its gap. The melt's height is fixed by an assumed volume for each oxide, which the added thickness mostly repeats.", "note": "This is one small glass. Its step scatters from glass to glass by 0.6 to 1.2 V, depending on the layer, so only the mean of many is a prediction. A state's shares are as the DFT code divides it among the atoms, and another division would give other shares.", "zero_of_the_shifts": "The blank only adds HfO₂ to HfO₂, which should shift nothing, yet its vacuum step lies 0.26 ± 0.05 V from that of the stack with no layer, for an unknown cause. So the zero of these shifts is unsure by about that much, and those from the blank were mostly more negative than the measured ones. This layer's mean shift is negative from the blank and positive from the stack with no layer, so the calculation doesn't show which way it moves a threshold.", "threshold_shift_of_all_cells_V": {"mean": -0.179, "standard_error": 0.084, "cells": 123, "mean_from_the_stack_with_no_layer": 0.086}, "r2SCAN": {"vacuum_step_hafnia_less_silica_eV": -0.627, "slab_gap_eV": 2.223, "highest_filled_state_shares": {"O": 0.96, "Si": 0.0, "Hf": 0.04, "Mo": 0.0, "Ge": 0.0}, "lowest_empty_state_shares": {"O": 0.39, "Si": 0.0, "Hf": 0.02, "Mo": 0.57, "Ge": 0.01}, "threshold_shift_V": -1.198, "largest_force_left_eV_per_angstrom": 0.112, "dopants": {"Ge": {"effective_coordination_number": 3.95, "oxygen_bond_angstrom": 1.757, "share_of_its_oxygens_on_Si": 0.75, "share_of_its_oxygens_on_Hf": 0.38}, "Mo": {"effective_coordination_number": 3.82, "oxygen_bond_angstrom": 1.772, "share_of_its_oxygens_on_Si": 0.08, "share_of_its_oxygens_on_Hf": 0.62}}, "Si_O_Si_bridges": 42, "oxygens_on_one_Si": 12, "O_O_bonds": 0}, "structure_from_the_learned_potentials": {"cell_angstrom": [10.5, 10.5, 30.0], "elements": "O Si O O O O O O Si Si O O O Si O O O Si O O Si O O O Si Si O Si Si Si Si O O O O O O Si Si O Si O Si O O O O O Si Si O O O Si O O O Si O O Si O Si O O Si Si O O O O O Hf O O O Hf O O O O O O O O O Hf O Hf O O O O O O O Hf O O O O O Hf O Hf O O O Hf O Hf Hf Hf O O O Hf O Hf Hf O O O Hf Hf O Hf O Hf O O Hf O O O Hf O Hf Hf Hf O Hf O O O O Mo O Ge Mo O O O O O O O O O O Mo O Mo Mo O O O Mo O Ge O O O O", "tags": "110000110001111101010001101100011000100010010101110001001001010101101000212111222211222212122122111221111212222212121111211221222122111112122111111111111111111111111111111111", "positions_angstrom": [[9.676, 4.096, 11.889], [0.668, 1.323, 9.07], [7.84, 9.416, 5.486], [8.157, 5.403, 7.275], [1.144, 0.239, 5.733], [3.814, 4.537, 5.473], [6.907, 8.821, 10.062], [6.771, 0.901, 9.513], [5.002, 1.686, 6.008], [2.759, 5.348, 6.436], [5.724, 2.92, 5.262], [3.368, 0.954, 11.872], [4.569, 10.015, 9.891], [4.304, 10.196, 11.486], [7.062, 4.557, 11.393], [3.17, 4.897, 16.646], [7.448, 3.324, 8.784], [8.595, 5.08, 11.171], [1.737, 1.59, 7.855], [3.47, 8.86, 12.095], [8.158, 5.497, 5.648], [0.932, 2.723, 5.535], [3.029, 6.828, 5.854], [9.121, 5.07, 9.633], [9.574, 8.008, 11.482], [9.995, 9.21, 8.538], [9.888, 8.53, 9.989], [0.533, 3.43, 11.301], [6.322, 9.556, 6.052], [4.019, 7.942, 6.47], [8.679, 4.283, 8.326], [5.252, 5.647, 9.838], [8.586, 9.079, 12.246], [1.177, 5.092, 6.335], [6.14, 9.698, 7.67], [0.122, 8.522, 5.49], [1.003, 2.221, 12.275], [4.744, 5.787, 8.332], [5.435, 4.437, 5.717], [9.903, 0.354, 8.588], [5.531, 4.386, 10.844], [5.652, 0.36, 5.392], [0.051, 3.935, 6.113], [4.427, 4.368, 12.019], [9.838, 3.474, 7.507], [5.278, 3.018, 10.007], [8.956, 8.503, 7.526], [1.403, 0.483, 10.265], [1.734, 0.877, 11.807], [6.223, 2.293, 8.904], [4.578, 7.365, 7.907], [5.369, 8.294, 5.638], [9.338, 4.465, 5.159], [4.673, 8.4, 16.659], [8.583, 6.984, 5.248], [2.973, 9.179, 6.379], [0.278, 2.728, 9.837], [1.333, 9.26, 6.336], [5.412, 1.902, 7.554], [1.784, 4.478, 11.345], [9.041, 8.372, 5.904], [5.757, 10.223, 12.225], [1.845, 1.586, 6.235], [0.494, 7.688, 12.211], [5.596, 4.886, 7.279], [2.922, 4.838, 12.46], [6.086, 9.952, 9.243], [3.397, 1.702, 5.826], [4.885, 8.771, 15.107], [3.217, 5.222, 8.019], [0.969, 8.95, 7.893], [6.674, 5.241, 5.018], [6.436, 7.717, 24.555], [6.604, 3.253, 14.99], [10.392, 5.979, 24.929], [3.494, 5.823, 21.332], [1.342, 1.757, 18.398], [8.702, 2.294, 21.328], [2.334, 9.475, 24.976], [5.139, 9.466, 24.925], [2.653, 4.219, 23.152], [10.433, 4.23, 22.966], [3.459, 2.633, 21.325], [3.996, 9.247, 21.346], [2.335, 5.969, 24.97], [7.909, 0.72, 23.164], [6.435, 0.718, 24.552], [7.581, 9.471, 24.982], [7.429, 4.335, 20.926], [10.44, 0.722, 22.969], [1.496, 0.144, 20.139], [10.385, 2.482, 24.92], [2.658, 0.72, 23.161], [5.181, 0.49, 19.887], [5.19, 7.712, 22.967], [7.911, 7.724, 23.171], [6.512, 9.789, 18.357], [6.187, 2.739, 20.821], [0.892, 6.105, 15.146], [5.182, 4.216, 22.959], [2.329, 2.474, 24.971], [3.97, 2.444, 15.675], [3.296, 9.916, 19.59], [6.41, 6.006, 20.884], [2.09, 4.095, 20.994], [10.441, 7.736, 22.976], [3.069, 4.036, 19.205], [7.905, 4.226, 23.159], [3.773, 5.969, 23.442], [7.576, 2.471, 24.97], [9.023, 5.974, 23.455], [1.185, 4.223, 24.549], [4.47, 7.537, 13.634], [5.188, 0.713, 22.964], [6.322, 8.297, 19.72], [5.138, 5.962, 24.921], [2.925, 6.073, 18.491], [8.762, 9.996, 21.322], [4.77, 7.358, 20.809], [6.816, 6.424, 18.653], [5.134, 2.47, 24.918], [0.107, 8.222, 20.279], [4.876, 6.066, 18.85], [1.191, 7.724, 24.559], [1.186, 0.723, 24.554], [1.125, 6.939, 17.701], [3.774, 9.47, 23.448], [7.581, 5.968, 24.98], [9.018, 2.475, 23.446], [7.666, 4.626, 19.084], [10.391, 9.482, 24.94], [3.769, 2.47, 23.441], [6.513, 0.624, 16.633], [7.56, 0.658, 19.33], [3.177, 7.862, 19.446], [6.969, 0.864, 21.127], [0.811, 2.692, 20.195], [6.431, 4.219, 24.547], [10.145, 0.789, 20.724], [9.027, 9.475, 23.46], [2.659, 7.722, 23.164], [4.531, 2.533, 19.595], [9.971, 0.92, 18.626], [5.614, 3.03, 17.902], [6.143, 7.893, 17.182], [9.501, 0.739, 15.799], [1.344, 7.48, 15.995], [1.16, 5.609, 19.818], [6.897, 8.904, 11.826], [2.693, 3.548, 15.644], [8.942, 6.872, 18.604], [3.348, 7.406, 16.718], [1.3, 10.389, 17.351], [7.046, 5.498, 16.689], [1.178, 10.25, 12.813], [10.469, 8.616, 15.887], [4.446, 9.615, 17.737], [8.739, 6.631, 11.558], [1.345, 2.824, 16.61], [3.001, 6.405, 12.756], [6.733, 2.367, 16.676], [8.047, 5.643, 14.095], [10.114, 6.668, 19.901], [6.746, 5.115, 15.02], [5.174, 5.853, 14.538], [8.291, 2.706, 17.177], [3.244, 1.352, 18.609], [9.949, 10.21, 17.043], [2.526, 4.04, 13.858], [1.793, 8.627, 12.839], [8.49, 9.382, 17.681], [6.077, 7.557, 12.517], [2.386, 8.273, 14.439], [9.154, 5.836, 21.232]]}, "structure_after_r2SCAN": {"cell_angstrom": [10.5, 10.5, 30.0], "elements": "O Si O O O O O O Si Si O O O Si O O O Si O O Si O O O Si Si O Si Si Si Si O O O O O O Si Si O Si O Si O O O O O Si Si O O O Si O O O Si O O Si O Si O O Si Si O O O O O Hf O O O Hf O O O O O O O O O Hf O Hf O O O O O O O Hf O O O O O Hf O Hf O O O Hf O Hf Hf Hf O O O Hf O Hf Hf O O O Hf Hf O Hf O Hf O O Hf O O O Hf O Hf Hf Hf O Hf O O O O Mo O Ge Mo O O O O O O O O O O Mo O Mo Mo O O O Mo O Ge O O O O", "tags": "110000110001111101010001101100011000100010010101110001001001010101101000212111222211222212122122111221111212222212121111211221222122111112122111111111111111111111111111111111", "positions_angstrom": [[9.721, 4.038, 11.882], [0.693, 1.29, 9.084], [7.84, 9.416, 5.486], [8.157, 5.403, 7.275], [1.144, 0.239, 5.733], [3.814, 4.537, 5.473], [6.978, 8.813, 10.044], [6.784, 0.889, 9.506], [5.002, 1.686, 6.008], [2.759, 5.348, 6.436], [5.724, 2.92, 5.262], [3.4, 0.848, 11.888], [4.61, 9.95, 9.911], [4.354, 10.099, 11.514], [7.112, 4.536, 11.367], [3.463, 4.647, 16.657], [7.448, 3.324, 8.784], [8.654, 5.044, 11.175], [1.737, 1.59, 7.855], [3.56, 8.743, 12.11], [8.158, 5.497, 5.648], [0.932, 2.723, 5.535], [3.029, 6.828, 5.854], [9.156, 5.044, 9.629], [9.656, 7.97, 11.486], [9.995, 9.21, 8.538], [9.934, 8.518, 9.99], [0.579, 3.341, 11.337], [6.322, 9.556, 6.052], [4.019, 7.942, 6.47], [8.679, 4.283, 8.326], [5.264, 5.629, 9.832], [8.647, 9.026, 12.249], [1.177, 5.092, 6.335], [6.14, 9.698, 7.67], [0.122, 8.522, 5.49], [1.001, 2.096, 12.287], [4.744, 5.787, 8.332], [5.435, 4.437, 5.717], [9.903, 0.354, 8.588], [5.579, 4.368, 10.828], [5.652, 0.36, 5.392], [0.051, 3.935, 6.113], [4.511, 4.32, 12.029], [9.838, 3.474, 7.507], [5.29, 3.003, 9.997], [8.956, 8.503, 7.526], [1.429, 0.423, 10.259], [1.765, 0.766, 11.816], [6.233, 2.279, 8.9], [4.578, 7.365, 7.907], [5.369, 8.294, 5.638], [9.338, 4.465, 5.159], [4.959, 8.172, 16.652], [8.583, 6.984, 5.248], [2.973, 9.179, 6.379], [0.323, 2.69, 9.853], [1.333, 9.26, 6.336], [5.412, 1.902, 7.554], [1.854, 4.355, 11.416], [9.041, 8.372, 5.904], [5.818, 10.151, 12.231], [1.845, 1.586, 6.235], [0.577, 7.626, 12.207], [5.596, 4.886, 7.279], [3.003, 4.711, 12.519], [6.117, 9.929, 9.249], [3.397, 1.702, 5.826], [5.121, 8.587, 15.101], [3.217, 5.222, 8.019], [0.969, 8.95, 7.893], [6.674, 5.241, 5.018], [6.776, 7.434, 24.551], [6.823, 3.065, 14.944], [10.732, 5.695, 24.925], [3.823, 5.553, 21.318], [1.672, 1.466, 18.407], [9.036, 2.021, 21.323], [2.674, 9.192, 24.972], [5.478, 9.183, 24.921], [2.992, 3.936, 23.148], [10.773, 3.947, 22.961], [3.788, 2.351, 21.32], [4.335, 8.974, 21.342], [2.674, 5.686, 24.966], [8.248, 0.437, 23.16], [6.774, 0.434, 24.548], [7.92, 9.188, 24.978], [7.786, 4.065, 20.899], [10.779, 0.438, 22.964], [1.799, -0.136, 20.097], [10.724, 2.199, 24.915], [2.998, 0.436, 23.157], [5.525, 0.227, 19.882], [5.529, 7.428, 22.963], [8.251, 7.441, 23.167], [6.819, 9.556, 18.358], [6.528, 2.48, 20.782], [1.203, 5.879, 15.191], [5.522, 3.933, 22.955], [2.668, 2.19, 24.967], [4.256, 2.226, 15.641], [3.622, 9.642, 19.6], [6.745, 5.725, 20.855], [2.427, 3.824, 21.003], [10.781, 7.452, 22.972], [3.415, 3.779, 19.213], [8.245, 3.942, 23.155], [4.112, 5.685, 23.438], [7.915, 2.188, 24.966], [9.363, 5.691, 23.451], [1.524, 3.94, 24.545], [4.601, 7.382, 13.652], [5.527, 0.43, 22.96], [6.646, 8.029, 19.692], [5.477, 5.679, 24.917], [3.245, 5.814, 18.502], [9.094, 9.712, 21.326], [5.109, 7.085, 20.802], [7.139, 6.168, 18.629], [5.473, 2.186, 24.914], [0.446, 7.946, 20.309], [5.198, 5.817, 18.828], [1.53, 7.441, 24.555], [1.525, 0.44, 24.549], [1.428, 6.712, 17.746], [4.114, 9.187, 23.443], [7.92, 5.684, 24.976], [9.358, 2.192, 23.441], [8.012, 4.373, 19.054], [10.73, 9.199, 24.936], [4.109, 2.187, 23.437], [6.757, 0.399, 16.632], [7.918, 0.361, 19.358], [3.505, 7.597, 19.442], [7.29, 0.606, 21.138], [1.16, 2.412, 20.189], [6.77, 3.935, 24.543], [10.454, 0.509, 20.722], [9.367, 9.191, 23.455], [2.999, 7.439, 23.16], [4.853, 2.267, 19.595], [10.262, 0.682, 18.601], [5.898, 2.823, 17.888], [6.433, 7.658, 17.143], [9.801, 0.511, 15.782], [1.614, 7.27, 16.041], [1.485, 5.328, 19.824], [6.962, 8.843, 11.812], [2.962, 3.313, 15.651], [9.264, 6.644, 18.609], [3.635, 7.174, 16.688], [1.596, 10.119, 17.318], [7.325, 5.284, 16.644], [1.257, 10.121, 12.824], [10.698, 8.344, 15.925], [4.739, 9.36, 17.754], [8.819, 6.593, 11.551], [1.646, 2.555, 16.618], [3.059, 6.275, 12.839], [6.962, 2.144, 16.627], [8.224, 5.459, 14.017], [10.446, 6.406, 19.889], [6.958, 4.92, 14.984], [5.397, 5.705, 14.521], [8.532, 2.468, 17.095], [3.57, 1.078, 18.615], [10.231, 9.996, 17.046], [2.701, 3.827, 13.879], [1.903, 8.506, 12.883], [8.771, 9.143, 17.645], [6.144, 7.468, 12.451], [2.554, 8.178, 14.469], [9.492, 5.568, 21.219]]}, "run_times": ["melt and quench of 2 cells with the learned potential PET-MAD, 64 runs (174 atoms): 3,781 to 7,024 s each on 4 vCPUs (AMD EPYC, Intel Xeon).", "r²SCAN relaxation, 128 runs (174 atoms): 132 to 1,080 s each on 16 vCPUs (AMD EPYC, Intel Xeon).", "HSE06 single point, 3 runs (174 atoms): 662 to 1,084 s each on 16 vCPUs (AMD EPYC, Intel Xeon)."]}